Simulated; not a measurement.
{"formula": "Hf2Fe2Al", "space_group": "Cmmm", "property": "magnetocrystalline anisotropy and orbital moments", "method": {"name": "r²SCAN with spin–orbit coupling, in the projected form, by second variation, summed by tetrahedra", "program": "dft", "known_error": "On 20 ferromagnetic metals in our tests, given their measured structures and orders, it had the measured easy direction for 16 and the anisotropy constant within a factor of two for 10, but another order can reverse its sign. r²SCAN has no unique form for spins that can tilt. On 60 random magnets with small cells, in the DFT code but with smearing, older PAW data and coarser k-meshes, the spin–orbit part in its multicollinear form, which we trust less, differed from the projected form's by a median of 21%, and had the other sign for 6. In the projected form, second variation came within 10% of self-consistent runs for 56 of the 58 of those that had both."}, "notes": ["These values belong to the calculated collinear order, which may well not be the real one, and another order would have others.", "The anisotropy field is 2K/M, the magnetic hardness is √(K/μ₀M²), and the bound on the energy product is for a coercivity as large as that field.", "With so heavy an element, second variation can be a third off a self-consistent result.", "The anisotropy is for 0 K, and includes the dipolar energy. We haven't tested the orbital moments against measurements.", "The remaining notes are on the crystal's structure and ground state.", "r²SCAN puts the magnetic metals Cr, Fe and Co too low in energy beside many of their compounds, so one that has been made can seem unstable, most of all where that element is among its competing phases.", "r²SCAN can give a metal moments that are too large, or that the real one lacks, and can choose the wrong order."], "values": {"anisotropy_constant_MJ_per_m3": 3.03, "anisotropy_energy_meV_per_magnetic_atom": 0.78, "easy_axis": "c", "hard_axis": "b", "direction_is_clear_of_the_k_point_error": true, "anisotropy_field_T": 17, "magnetic_hardness_parameter": 4.27, "bound_on_the_energy_product_kJ_per_m3": 42, "spin_magnetisation_T": 0.46, "orbital_moments_μB": {"spins along c": {"Hf": -0.028, "Fe": 0.051, "Al": -0.004}, "spins along a": {"Hf": -0.023, "Fe": 0.051, "Al": -0.003}}}, "structure": {"cell": {"a": 3.59, "b": 13.595, "c": 3.391}, "sites": [["Hf", "4i", 0, 0.1263, 0], ["Fe", "4j", 0, 0.3041, 0.5], ["Al", "2c", 0.5, 0, 0.5]], "relaxed_in": "r²SCAN", "starting_structure": "a guess, made by putting other elements into a structure that a learned potential had relaxed, and scaling its cell"}, "ground_state": {"method": "r²SCAN", "program": "dft", "energy_above_hull_meV_per_atom": 190, "magnetic_order": "ferromagnetic"}, "notes_on_the_results": {"notes": ["Spin–orbit coupling is added to the collinear state by second variation. In r²SCAN the spin moments within atomic spheres are Hf −0.22, Fe 2.12 μB.", "The easiest direction is c. Spins along a cost 0.78 meV per magnetic atom more, and along b, the hardest, 1.67. The barrier between the first two is K = 3.03 MJ/m³, to within about 0.23 from the k-points and how they are summed.", "In meV per magnetic atom, the energy along a less that along c is made of +0.69 from spin–orbit coupling in second variation with smearing, +0.12 from removing the smearing and −0.03 from the dipolar fields between the atoms (without a sample's shape). Half the change in each element's spin–orbit energy is Hf +0.17, Fe +0.47, Al +0.00. That splits what two elements cause together equally between them, and would add up to the first part if second order were exact.", "Orbital moments are means over a site's atoms, projected on orthogonalised (Löwdin) atomic orbitals, in second variation, and positive where parallel to the atom's spin.", "The dipolar part is summed over the spin density of the run without spin–orbit coupling. It leaves out each atom's field on itself, taking an atom to be all the points that lie nearest to it.", "In its projected form, r²SCAN sees the spin density only along the direction that is being tested, so a tilt of the spins away from that direction has no exchange field.", "The finest k-mesh has 14,580 points. The directions' energies are summed on it by tetrahedra, which have no smearing but converge more slowly with the k-mesh. The density, the spin and orbital moments and the elements' shares have a Gaussian smearing of 0.1 eV. The PAW data and the cutoff, of 561 eV, are the defaults of the DFT code."]}, "run_times": {"this_property": ["r²SCAN single point (5 atoms, 540 k-points, spin-polarised): 50 s on 4 vCPUs (Intel Xeon).", "NumPy and SciPy, dipolar sum over the spin density: 5 s on 4 vCPUs (Intel Xeon).", "r²SCAN single point with force-theorem magnetic anisotropy, continued from the converged state, 2 runs (5 atoms, 540 k-points, spin-polarised): 5.5 min (4,320-point k-mesh for the non-self-consistent bands) and 12 min (14,580-point k-mesh for the non-self-consistent bands) on 4 vCPUs (Intel Xeon).", "Together these used 73 vCPU-minutes."]}}